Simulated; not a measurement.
{"formula": "Ge3N4", "space_group": "Fd-3m", "property": "relaxed structure and ground state", "method": {"name": "PBEsol", "program": "VASP 6.6.1", "in_general": "The crystal is relaxed with density functional theory in VASP, a plane-wave PAW code, using PBEsol, a GGA functional, with spin. DFT starts from a learned potential's guess (PET-MAD or PET-OMat) where that lies near the starting structure, and from the starting structure too where the guess goes far. A few collinear magnetic orders are tried wherever a moment survives, and the relaxation keeps the starting symmetry unless such an order lowers it. All this is at 0 K, for perfectly ordered crystals, without zero-point energy, spin–orbit coupling, a Hubbard U or long-range dispersion forces. VASP gives the energies, forces and stresses, and our own optimiser moves the atoms and the cell, with the stress corrected for the finite cutoff."}, "structure": {"origin_choice": 2, "cell": {"a": 8.231}, "sites": [["Ge", "8a", 0.125, 0.125, 0.125], ["Ge", "16d", 0.5, 0.5, 0.5], ["N", "32e", 0.2581, 0.2581, 0.2581]], "relaxed_in": "PBEsol", "starting_structure": "a calculated one from the Materials Project", "before_relaxation": {"space_group": "Fd-3m", "origin_choice": 2, "cell": {"a": 8.312}, "sites": [["Ge", "8a", 0.125, 0.125, 0.125], ["Ge", "16d", 0.5, 0.5, 0.5], ["N", "32e", 0.2582, 0.2582, 0.2582]]}}, "values": {"volume_Å3_per_atom": 9.96, "density_g_per_cm3": 6.53, "formation_energy_eV_per_atom": -0.115, "band_gap_eV": 2.11, "least_direct_gap_eV": 2.13, "magnetic_order": "none"}, "notes_on_the_results": {"notes": ["Relaxed Ge₃N₄: space group Fd-3m, 14 atoms in the primitive cell, 9.96 Å³ per atom, 6.53 g/cm³", "Neighbours: Ge1 has 4 N at 1.90 Å [GeN₄ tetrahedron]. Ge2 has 6 N at 1.99 Å [GeN₆ octahedron, angles 86 to 94°]. N has 4 Ge (1 at 1.90 and 3 at 1.99 Å). The shortest Ge–Ge distance is 2.91 Å.", "Formation energy: −0.115 eV per atom, from Ge (space group Fd-3m) and N₂ molecules.", "Magnetism: no moments survive from a start with parallel spins.", "Band gap (PBEsol): 2.11 eV, indirect, from a point near k = (0.56, 0.56, 0) to Γ. The least direct gap is 2.13 eV, at Γ. Here k is in the reciprocal axes of the conventional cell."]}, "run_times": {"this_calculation": ["VASP, PBEsol single point, 2 runs (14 atoms): 32 s (5×5×5 k-mesh) and 33 s (4×4×4 k-mesh, spin-polarised, light settings) on 16 vCPUs (AMD EPYC).", "The learned potential PET-OMat, finite-difference Hessian to precondition DFT's relaxation (14 atoms): 10 s on 4 vCPUs (AMD EPYC).", "VASP, PBEsol relaxation (14 atoms, 4×4×4 k-mesh, 3 steps): 38 s on 16 vCPUs (AMD EPYC).", "VASP, PBEsol single point with band energies (14 atoms, 4×4×4 k-mesh, bands at 41 k-points): 54 s on 16 vCPUs (AMD EPYC).", "Together these used 43 vCPU-minutes."]}}